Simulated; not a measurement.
{"formula": "CaNiCu", "space_group": "Imma", "property": "Bader charges", "method": {"name": "r²SCAN, with Bader's analysis of the density", "program": "our DFT code", "known_error": "In our tests on over 100 crystals, our DFT code's and VASP's mean charges of an element differed by 0.01 e in the median, and by about 0.3 e at most, in perchlorates, where our DFT code's match a calculation with all the electrons."}, "notes": ["A Bader charge is not an oxidation state: in a salt it's usually smaller, and in an alloy it also counts how the atoms share the space.", "Our own script averages the atoms' charges, and gives any maximum of the density on a bond between two like atoms of a non-metal or metalloid to those atoms.", "Electrons between the atoms, as in an electride, count as an atom's unless the density has a maximum there."], "values": {"mean_charges_e": {"Ca": 1.26, "Ni": -0.7, "Cu": -0.56}, "mean_basin_volumes_Å3": {"Ca": 13.0, "Ni": 17.6, "Cu": 17.0}}, "structure": {"cell": {"a": 5.072, "b": 5.179, "c": 7.237}, "sites": [["Ca", "4e", 0, 0.25, 0.6269], ["Ni", "4a", 0, 0, 0], ["Cu", "4c", 0.25, 0.25, 0.25]], "relaxed_in": "r²SCAN", "starting_structure": "a calculated one from the Open Quantum Materials Database"}, "ground_state": {"method": "r²SCAN", "program": "our DFT code", "energy_above_hull_meV_per_atom": 7, "magnetic_order": "none"}, "run_times": {"this_property": ["Our DFT code, r²SCAN single point with Bader charges (6 atoms, 10×10×10 k-mesh): 33 s on 4 vCPUs (AMD EPYC)."]}}